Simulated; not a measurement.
{"formula": "Cs3AgCd2Br8", "space_group": "P-3m1", "property": "band gap", "method": {"name": "HSE06, without phonons or spin–orbit coupling, but for the values that name the coupling", "program": "dft", "known_error": "In our tests on 80 compounds of Cu or Ag, HSE06 missed the measured gap by 0.35 eV on average, and was usually too narrow."}, "structure": {"cell": {"a": 7.708, "c": 10.101}, "sites": [["Cs", "1a", 0, 0, 0], ["Cs", "2d", "1/3", "2/3", 0.3918], ["Ag", "1b", 0, 0, 0.5], ["Cd", "2d", "1/3", "2/3", 0.8023], ["Br", "2d", "1/3", "2/3", 0.0522], ["Br", "6i", 0.1596, 0.8404, 0.6827]], "relaxed_in": "r²SCAN+rVV10", "starting_structure": "a calculated one from the Alexandria database"}, "values": {"band_gap_eV": 3.27, "gap_type": "indirect, but nearly direct", "valence_top_at": "A", "conduction_bottom_at": "Γ", "least_direct_gap_eV": 3.29, "least_direct_gap_at": "Γ", "band_gap_with_spin_orbit_eV": 3.17}, "ground_state": {"method": "r²SCAN+rVV10", "program": "dft", "energy_above_hull_meV_per_atom": 53, "band_gap_eV": 2.54, "magnetic_order": "none"}, "notes_on_the_results": {"notes": ["The gap with spin–orbit coupling is HSE06's, less the 0.10 eV that the coupling takes from the gap in r²SCAN on this structure."]}, "run_times": {"this_property": ["HSE06 single point with band energies (14 atoms, 18 k-points, bands at 3 k-points): 41 s on 16 vCPUs (Intel Xeon).", "r²SCAN single point, 2 runs (14 atoms): 6 s (18 k-points) and 17 s (100 k-points) on 4 vCPUs.", "r²SCAN single point with band energies, 2 runs (14 atoms, 18 k-points): 17 s (bands at 18 k-points) and 30 s (bands at 29 k-points) on 4 vCPUs.", "r²SCAN+SOC single point with band energies (14 atoms, 18 k-points, with a search for the band edges over many further k-points): 7 s on 16 vCPUs (AMD EPYC).", "Together these used 17 vCPU-minutes.", "Of these, the runs added for a study of the band edges with spin–orbit coupling (methods run: r²SCAN, r²SCAN+SOC) used 6.5 vCPU-minutes.", "A calculation may also rest on runs that weren't added for it."]}}